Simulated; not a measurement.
{"formula": "Ga3AsTeSe2", "space_group": "Cm", "property": "lattice thermal conductivity", "of": {"temperature_K": 600}, "method": {"name": "the phonons' Boltzmann equation with three-phonon, four-phonon and isotope scattering, and wave-like tunnelling between branches, on forces from r²SCAN+rVV10", "program": "The DFT code, phono3py 4.13 and FourPhonon 1.3, with our own scripts for the force constants", "known_error": "In our test of r²SCAN near 300 K on 44 crystals that are bonded in three dimensions, it lay typically 13% above single crystals' measured values and 50% above polycrystals', and one in ten was off by a factor of 2."}, "notes": ["Te and Se are ordered here on sites with like surroundings, over which a real sample may mix them at random. The conductivity is the ordered model's. Scattering by disorder is left out, so the disordered alloy's may be several times lower, above all where it mixes unlike masses.", "The conductivity is a mean over directions, for the perfect lattice as it is at 0 K, whether or not that survives to this temperature.", "The force constants were fitted to the forces in 206 randomly displaced supercells, with Born charges found by perturbation theory with r²SCAN.", "The strongest bonds set the cubic forces' share, which says little of a loosely held atom.", "The carriers' medians are weighted by the heat that each mode carries, and that of the free path needn't be the product of the other two. These medians follow whichever modes still carry the heat, so more scattering can raise them.", "Branches are counted from the lowest at each wavevector.", "The phonons' mesh has 1,530 wavevectors, and a listed mode's share of the heat is that of all its equivalent wavevectors together. The modes nearest Γ also stand for the longer waves that the mesh misses, so their shares, and those of the lowest frequencies, depend on the mesh. The four-phonon rates are sampled at random, so the lifetime and share of a mode that is scattered mostly that way can be far off.", "Tunnelling between branches is in the conductivity, and is left out of the shares of the heat and of the medians.", "An element's sites are numbered in the order in which the structure lists them.", "Wavevectors q are in the reciprocal axes of the conventional cell.", "The values leave out spin–orbit coupling."], "caution": "The crystal's structure or ground state is in some doubt; see the notes after the results.", "values": {"conductivity_W_per_m_K": 3.1, "conductivity_by_axis_W_per_m_K": {"a": 2.8, "b": 3.8, "c": 2.7}, "principal_conductivities_W_per_m_K": [2.3, 3.1, 3.8], "isotopically_pure_conductivity_W_per_m_K": 3.1, "conductivity_in_100_nm_grains_W_per_m_K": 2.2, "conductivity_by_axis_within_one_100_nm_grain_W_per_m_K": {"a": 1.9, "b": 3.0, "c": 1.9}, "frequency_below_which_heat_is_carried_in_100_nm_grains_cm-1": {"50%": 54, "90%": 97}, "percent_of_heat_by_the_lowest_three_branches_in_100_nm_grains": 61, "lattice_thermal_diffusivity_mm2_per_s": 1.9, "isochoric_heat_capacity_MJ_per_m3_K": 1.6, "heat_carriers": {"median_free_path_nm": 23, "median_speed_km_per_s": 1.8, "median_lifetime_ps": 12, "percent_of_heat_capacity_that_carries_half_the_heat": 1.9}, "frequency_below_which_heat_is_carried_cm-1": {"50%": 43, "90%": 91}, "percent_of_heat_by_frequency_cm-1": {"0 to 20": 15, "20 to 40": 30, "40 to 60": 23, "60 to 80": 14, "80 to 100": 11, "100 to 120": 2, "over 120": 5}, "percent_of_heat_by_branch": {"1": 29, "2": 26, "3": 15, "4": 5, "5": 5, "6": 5, "7 to 21": 16}, "modes_that_carry_the_most_heat": [{"branch": 1, "at": "q = (0, 0, 1/9)", "equivalent_wavevectors": 2, "frequency_cm-1": 11, "speed_km_per_s": 2.0, "lifetime_ps": 200, "percent_of_heat": 1.6}, {"branch": 3, "at": "q = (1/5, 0, 0)", "equivalent_wavevectors": 2, "frequency_cm-1": 21, "speed_km_per_s": 4.2, "lifetime_ps": 48, "percent_of_heat": 1.6}, {"branch": 2, "at": "q = (1/5, 0, 0)", "equivalent_wavevectors": 2, "frequency_cm-1": 10, "speed_km_per_s": 1.9, "lifetime_ps": 200, "percent_of_heat": 1.4}, {"branch": 1, "at": "q = (1/5, 0, 0)", "equivalent_wavevectors": 2, "frequency_cm-1": 9, "speed_km_per_s": 1.8, "lifetime_ps": 220, "percent_of_heat": 1.4}, {"branch": 3, "at": "q = (0, 1/17, 0)", "equivalent_wavevectors": 2, "frequency_cm-1": 21, "speed_km_per_s": 4.1, "lifetime_ps": 44, "percent_of_heat": 1.4}, {"branch": 1, "at": "q = (0, 1/17, 1/9)", "equivalent_wavevectors": 4, "frequency_cm-1": 13, "speed_km_per_s": 1.8, "lifetime_ps": 110, "percent_of_heat": 1.2}, {"branch": 1, "at": "q = (0, 1/17, 0)", "equivalent_wavevectors": 2, "frequency_cm-1": 8, "speed_km_per_s": 1.6, "lifetime_ps": 260, "percent_of_heat": 1.1}, {"branch": 2, "at": "q = (1/5, 1/17, 0)", "equivalent_wavevectors": 4, "frequency_cm-1": 20, "speed_km_per_s": 2.9, "lifetime_ps": 42, "percent_of_heat": 1.1}], "heat_capacity_weighted_anharmonic_linewidth_percent_of_frequency": 2.2, "cubic_forces_at_classical_thermal_displacements_percent_of_harmonic": 24, "four_phonon_percent_of_heat_carrying_phonons_scattering": 27, "tunnelling_percent_of_conductivity": 3}, "structure": {"cell": {"a": 13.237, "b": 3.976, "c": 6.844, "beta": 98.49}, "sites": [["Ga", "2a", 0, 0, 0], ["Ga", "2a", 0.2351, 0, 0.7787], ["Ga", "2a", 0.4878, 0, 0.5057], ["As", "2a", 0.4241, 0, 0.8233], ["Te", "2a", 0.6863, 0, 0.53], ["Se", "2a", 0.1786, 0, 0.0853], ["Se", "2a", 0.9208, 0, 0.3093]], "relaxed_in": "r²SCAN+rVV10", "starting_structure": "a calculated one, made by putting other elements into a structure from the Materials Project or the Crystallography Open Database and relaxing it with the learned potential PET-OMat"}, "ground_state": {"method": "r²SCAN+rVV10", "program": "dft", "energy_above_hull_meV_per_atom": 27, "magnetic_order": "none"}, "notes_on_the_results": {"notes": ["The direction of the lowest principal value lies 36° from the normal to a and b.", "The conductivity would be 51% higher without four-phonon scattering, and 1% lower in the relaxation-time approximation.", "Our own correction for the longest sound waves, which phono3py's mesh samples poorly, gives 9% of the conductivity.", "The grains' walls are taken to scatter every phonon. The conductivity in grains includes 0.11 W/(m K) of tunnelling, which was calculated again with the walls' scattering added to the modes' widths. The values by axis within one grain include tunnelling.", "Tunnelling isn't calculated again for the mean values without four-phonon scattering and with one isotope of each element, but is held at 0.10 W/(m K).", "By the fitted force constants, the lowest optical mode at Γ is 44 cm⁻¹, moving the atoms mostly along b, with 67% of its kinetic energy on Se (58% on Se1) and 20% on Ga (11% on Ga1); and the lowest mode of the waves that double the cell, at q = (0, 0, 1/2), is 37 cm⁻¹, moving the atoms mostly along a, with 41% of its kinetic energy on Ga (16% on Ga2 and 14% on Ga3), 25% on Te, 18% on Se (13% on Se1) and 16% on As. Under 40 cm⁻¹ the fit can be off by tens of cm⁻¹, and can hide a weak instability. A mode can be low because its atoms are heavy, so these shares needn't show which atom is held most loosely.", "A separate calculation of its harmonic spectrum, by frozen waves, found no imaginary mode at its own wavevectors.", "The remaining notes are on the crystal's structure and ground state.", "In r²SCAN+rVV10, a gap as narrow as this crystal's is often half the real one, or less."]}, "run_times": {"this_property": ["Drawing of randomly displaced supercells: 2 s on 4 vCPUs (AMD EPYC).", "r²SCAN+rVV10 single point, 210 runs: from 10 s (21 atoms, 36 k-points) to 57 s (35 atoms, 4×4×4 k-mesh) on 16 vCPUs (AMD EPYC), summing to 76 min.", "r²SCAN DFPT permittivity and Born charges with their ground state (7 atoms, 240 k-points, further k-points of its own for the field's response): 51 s on 16 vCPUs (AMD EPYC).", "phono3py and FourPhonon, phonon Boltzmann transport with three-phonon scattering and randomly sampled four-phonon processes, after a fit of force constants to given forces (7 atoms, 1,530 three-phonon q-points): 4.8 min on 16 vCPUs (Intel Xeon).", "Together these used 22 vCPU-hours."]}}